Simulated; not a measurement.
{"material": "amorphous As₂₅S₇₅", "nominal_atomic_percent": {"As": 25.0, "S": 75.0}, "how_its_cells_were_made": "A learned potential (a NEP) cooled 6 melts of about 100 atoms (starting temperature 1200 K) at 0.7 K/ps, under 0.3 GPa, and another, PET-MAD, annealed them. VASP, in r²SCAN+rVV10 without spin, then relaxed each glass's atoms and volume at 0 K. The melts were cooled under a load, which was chosen to bring six trial glasses near their measured densities. So fast a quench leaves more disorder than a real glass has, and the composition may really crystallise or unmix.", "cell": "Number 5 of 5. One cell's values scatter about the glass's.", "atoms_in_the_cell": {"As": 26, "S": 77}, "structure": {"method": "A learned potential's quench, last relaxed in r²SCAN+rVV10 by our DFT code.", "cubic_cell_side_angstrom": 14.025, "positions_angstrom": {"As": [[13.24, 7.08, 13.96], [2.49, 7.52, 3.34], [3.27, 10.39, 5.39], [6.01, 1.72, 8.68], [5.84, 11.17, 7.14], [13.48, 8.52, 9.44], [8.02, 2.68, 13.92], [5.58, 12.38, 1.7], [6.97, 5.18, 1.93], [3.0, 0.04, 0.8], [11.97, 1.57, 2.87], [11.38, 4.33, 7.89], [8.25, 9.54, 8.97], [5.78, 8.92, 1.93], [12.29, 11.57, 9.59], [7.95, 13.6, 6.63], [1.95, 8.7, 13.5], [9.62, 11.31, 5.2], [5.84, 7.31, 10.63], [7.24, 6.09, 6.79], [3.53, 0.65, 11.17], [10.34, 12.31, 1.81], [13.38, 3.0, 12.74], [9.5, 4.02, 5.31], [12.41, 9.26, 2.67], [1.06, 0.18, 4.12]], "S": [[0.86, 7.14, 10.62], [10.78, 2.59, 6.62], [4.8, 0.43, 7.19], [4.98, 1.38, 5.39], [2.5, 12.8, 10.48], [10.6, 5.03, 11.1], [12.6, 4.73, 11.36], [12.98, 13.71, 9.99], [11.95, 3.57, 1.7], [8.06, 9.19, 13.38], [1.42, 6.57, 0.1], [8.93, 4.35, 1.13], [8.84, 0.07, 1.84], [13.72, 1.94, 4.28], [9.95, 3.77, 9.6], [0.97, 13.94, 7.35], [6.42, 10.67, 9.9], [13.74, 3.96, 0.79], [9.47, 11.54, 11.35], [13.11, 7.3, 6.56], [3.66, 13.05, 2.73], [13.16, 0.54, 8.14], [0.05, 13.04, 2.37], [1.04, 2.68, 10.16], [9.89, 12.53, 7.1], [4.2, 3.46, 1.61], [0.24, 10.53, 10.07], [0.45, 8.61, 7.39], [7.41, 3.92, 6.27], [9.22, 0.81, 11.62], [4.45, 4.5, 13.9], [3.48, 4.42, 5.39], [13.18, 0.49, 1.27], [8.89, 10.61, 2.12], [1.36, 3.7, 11.98], [13.77, 9.24, 13.45], [6.46, 6.89, 4.7], [5.69, 9.44, 11.36], [5.38, 5.57, 8.02], [11.18, 12.39, 3.9], [7.63, 14.02, 3.46], [11.48, 11.15, 11.69], [6.83, 7.77, 0.17], [9.63, 9.32, 0.67], [7.18, 3.91, 12.15], [10.92, 8.49, 4.25], [5.37, 11.17, 4.89], [7.25, 9.37, 6.92], [4.14, 7.35, 1.76], [10.3, 5.8, 6.49], [14.02, 5.74, 5.59], [2.41, 8.28, 11.24], [2.88, 2.09, 9.52], [2.6, 4.73, 7.24], [0.45, 12.7, 5.8], [8.13, 0.87, 8.43], [8.78, 13.0, 12.56], [6.04, 3.19, 2.58], [5.23, 3.31, 12.38], [3.51, 8.11, 5.28], [1.82, 12.32, 13.71], [8.09, 6.21, 3.65], [11.05, 9.69, 5.9], [5.65, 0.31, 10.4], [3.26, 2.42, 4.96], [8.0, 7.54, 9.92], [1.71, 9.58, 2.67], [12.8, 7.12, 2.22], [2.98, 11.71, 12.17], [3.74, 10.47, 7.61], [5.08, 13.78, 13.99], [8.57, 1.08, 4.99], [0.61, 4.3, 6.93], [10.05, 1.97, 13.07], [4.71, 7.39, 8.67], [4.87, 10.51, 0.63], [0.2, 9.81, 4.04]]}}, "density": {"method": "The volume that VASP's r²SCAN+rVV10 gave after the learned potential's quench.", "known_error": "It was about 4% under the measured density in 32 chalcogenide glasses and films.", "g_per_cm3": 2.66}, "thermal_conductivity": {"method": "Calculated by the harmonic theory of Allen and Feldman, in r²SCAN+rVV10 without spin, by our plane-wave PAW DFT code. That relaxed the cell's atoms again at its volume, to 0.003 eV/Å, and found its force constants by perturbation theory, at 300 eV and Γ. They were interpolated to 4×4×4 wavevectors, with the long-ranged forces of the Born charges. A mode's diffusivity sums its couplings to the others by the heat flux, and we gave that sum's delta function a Gaussian's standard deviation of 0.57 meV, which is four spacings of the lower half of the modes. The modes have Bose–Einstein statistics, and the structure is frozen at every temperature. Anharmonicity, the long free paths of sound waves, any electrons' heat and a film's interfaces are left out.", "known_error": "It usually reads low, and it failed its check on changes. For about 35 chalcogenide glasses and films at room temperature, it gave a median of about 0.75 of the measured value, and 0.6 to 1.15 for eight in ten. Most bulk selenides read about 0.7, as did Ge₂Sb₂Te₅, the best-measured film, while one laboratory's films and two Te-rich glasses mostly read high. It followed the changes among bulk Ge–Ga–Se glasses, but among like tellurides it did worse than assuming none. Other temperatures are unchecked, and many such glasses soften or crystallise below 600 K.", "at_300_k_w_per_m_k": 0.164, "along_x_y_and_z_at_300_k_w_per_m_k": [0.158, 0.146, 0.189], "by_temperature_w_per_m_k": {"100 K": 0.143, "150 K": 0.154, "200 K": 0.16, "250 K": 0.162, "300 K": 0.164, "400 K": 0.166, "500 K": 0.167, "600 K": 0.167}}, "dielectric_response": {"method": "Perturbation theory in r²SCAN+rVV10 by our DFT code, on one shifted k-point, with the ions' part from the harmonic modes at Γ. One soft mode can dominate that part in a cell.", "known_error": "These weren't checked against measurements, and defect levels in a quenched cell's gap can inflate them. In 99 chalcogenide cells the electronic constant was a median 6% above that of a method in VASP, and the static one 9%.", "electronic_dielectric_constant": 5.47, "static_dielectric_constant": 6.74, "mean_born_charges_e": {"As": 1.73, "S": -0.58}}, "notes_on_the_results": {"remarks": ["One melt gave no relaxation. The relaxation stalled."]}, "run_times": ["r²SCAN+rVV10 relaxation, perturbation theory with a field and Allen–Feldman sums in our DFT code (103 atoms): 779 s on 16 vCPUs (AMD EPYC)."]}